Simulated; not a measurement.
{"reaction": "InMe2(OiPr) + HF → InMe2F + iPrOH", "what": "Exchange of OiPr in isopropoxodimethylindium with HF, in the gas", "ligands": {"Me": "methyl", "OiPr": "isopropoxo"}, "about": "Each species is calculated as one uncharged molecule in vacuum, in its lowest form found, whatever its form in a real solid, liquid or vapour. Molecules are chosen to fill series, and some have never been made.", "series": ["Exchange of OiPr in MMe2(OiPr) with HF, in the gas", "Exchange of X in InMe2X with HF, in the gas", "Exchange of OiPr in InMe2(OiPr) with a co-reactant, in the gas"], "method": {"program": "The DFT code, in Gaussian basis sets, with all electrons and scalar relativity (X2C).", "structures": "Shapes, conformers and spins were searched with the learned potential OrbMol-v2. The lowest few of each spin were then relaxed in PBE0-D3(BJ), which also gave the harmonic vibrations. That used x2c-TZVPPall on C and H, and the energies' basis on other atoms.", "energies": "Single points on those structures, each with a search for lower electronic states, in x2c-TZVPPall (quadruple zeta from K on) with added diffuse functions, and with no counterpoise correction. Open shells are unrestricted, and so is a singlet where that lowers it. Each species has the spin that is lowest in ωB97M-V, which is the main method. ωB97M(2) is a double hybrid.", "CCSD(T)": "On restricted Hartree–Fock orbitals, in x2c-TZVPPall, plus MP2's change on going to x2c-QZVPPall with added diffuse functions. Hf to Hg instead have cc-pwCVTZ-PP and cc-pwCVQZ-PP, with core potentials. The valence is correlated, with any shells just under it, and the rest is frozen. It isn't extrapolated to a complete basis.", "thermal_terms": "An ideal gas at 1 bar, of rigid rotors with PBE0-D3(BJ)'s unscaled harmonic vibrations. The entropy of modes under about 100 cm⁻¹ is damped by Grimme's formula. Only one conformer counts, so entropies and free energies of floppy molecules are rough. All the methods share these terms, and the spin–orbit shift.", "charges_and_bond_orders": "Intrinsic charges and spin populations come from the DFT code's own form of intrinsic atomic orbitals, and bond orders are Wiberg–Mayer indices in similar orbitals.", "spin_orbit_coupling": "Its shift is that of self-consistent two-component PBE0, in a triple-zeta basis with spin–orbit core potentials on heavy atoms. A light degenerate radical has its first-order lowering instead, and a free F, Cl or Br atom has its hydride's shift plus that lowering (an atom's from the DFT code's built-in PBE atom)."}, "check_against_measurements": "This reaction counts as unchecked, as the check had too few cases like it. On 30 measured exchange enthalpies (nearly all the mean, per ligand, of replacing all of a centre's halides, methyls or hydrides with HF or water), ωB97M-V is off by a mean of 5 kJ/mol (11%), and passes the marks that were set beforehand.", "check_of_the_search": "Of 139 random reactions that were searched again, with 2.5 times the effort and other random starts, 0 of 263 species and 2 of 32 saddles came out over 4 kJ/mol lower. The largest fall in a barrier was 41 kJ/mol (13%). The reaction enthalpies moved by a mean of 0.1 kJ/mol (0.04%). That leaves out 1 whose repeat hadn't ended.", "products_less_reactants": {"enthalpy_at_298_K_kJ_per_mol": {"ωB97M-V": -45.1, "PBE0-D3(BJ)": -43.9, "r²SCAN-D4": -47.1, "ωB97M(2)": -41.1, "CCSD(T)": -35.0}, "agreement": "The 5 values agree on its sign. They span 12 kJ/mol, or 27% of ωB97M-V's.", "its_parts_kJ_per_mol": {"ωB97M-V electronic energy": -49.2, "spin–orbit shift": 0.1, "PBE0-D3(BJ) zero-point energy": 8.0, "heating to 298 K": -4.0}, "PBE0-D3(BJ)_entropy_at_298_K_J_per_mol_K": 32, "ωB97M-V_Gibbs_energy_at_1_bar_kJ_per_mol": {"298 K": -55, "500 K": -63, "700 K": -71}, "D3(BJ)_dispersion's_part_of_PBE0's_value_kJ_per_mol": 7.6}, "barrier": {"path": "One step, in the reactant's spin, in which one molecule of the co-reactant binds to the centre, and passes a hydrogen to the leaving ligand's donor atom. No other mechanism was searched, and one may be faster. Any complex of the two reactants isn't calculated here. Where a Lewis acid meets a base such as NH3 or H2O, the barrier from their complex can be higher by 100 kJ/mol or more.", "no_result": "In 48 tries the learned potential OrbMol-v2 found no saddle point that joins these reactants and products. That doesn't show that there is none."}, "species": [{"species": "InMe2(OiPr)", "name": "isopropoxodimethylindium", "formula": "C5H13InO", "spin": "singlet", "starts_relaxed": {"by the learned potential": 32, "by DFT, until clearly higher": 2}, "in_PBE0-D3(BJ)": {"bonds_to_the_centre": [{"ligand": "Me", "count": 2, "distances_Å": {"In–C": 2.145}, "bond_order": 0.85, "relaxed_force_constant_N_per_m": 192, "ligand's_intrinsic_charge_e": -0.3}, {"ligand": "OiPr", "count": 1, "distances_Å": {"In–O": 2.009}, "bond_order": 0.75, "relaxed_force_constant_N_per_m": 260, "ligand's_intrinsic_charge_e": -0.51}], "angles_degrees": {"C–In–C": [139], "C–In–O": [108, 113]}, "centre's_charge_e": {"intrinsic": 1.1, "Bader": 1.39}, "dipole_moment_D": 2.29, "highest_filled_level_eV": -6.96, "orbital_gap_eV": 6.15, "zero_point_energy_kJ_per_mol": 441.5, "entropy_at_298_K_J_per_mol_K": 463, "strongest_harmonic_infrared_bands_[cm⁻¹,km/mol]": [[744, 83], [1012, 87], [1167, 103], [1191, 66], [2926, 60]], "atoms_Å": "In 0.000 0.000 0.000; C -1.378 1.549 0.552; H -1.833 1.351 1.521; H -0.859 2.506 0.583; H -2.169 1.611 -0.197; C 0.320 -2.076 0.388; H 1.169 -2.411 -0.205; H -0.562 -2.659 0.123; H 0.532 -2.240 1.445; C 0.541 2.106 -2.914; C 1.507 1.947 -1.750; C 2.935 2.238 -2.174; O 1.452 0.646 -1.230; H 0.782 1.382 -3.695; H -0.488 1.929 -2.589; H 0.590 3.111 -3.341; H 1.228 2.687 -0.980; H 3.240 1.535 -2.952; H 3.612 2.119 -1.327; H 3.036 3.254 -2.562"}}, {"species": "HF", "name": "hydrogen fluoride", "formula": "HF", "smiles": "F", "spin": "singlet"}, {"species": "InMe2F", "name": "fluorodimethylindium", "formula": "C2H6FIn", "spin": "singlet", "starts_relaxed": {"by the learned potential": 16, "by DFT, until clearly higher": 1}, "in_PBE0-D3(BJ)": {"bonds_to_the_centre": [{"ligand": "Me", "count": 2, "distances_Å": {"In–C": 2.132}, "bond_order": 0.86, "relaxed_force_constant_N_per_m": 201, "ligand's_intrinsic_charge_e": -0.29}, {"ligand": "F", "count": 1, "distances_Å": {"In–F": 1.982}, "bond_order": 0.59, "relaxed_force_constant_N_per_m": 281, "ligand's_intrinsic_charge_e": -0.65}], "angles_degrees": {"C–In–C": [145], "C–In–F": [108]}, "centre's_charge_e": {"intrinsic": 1.22, "Bader": 1.43}, "dipole_moment_D": 3.74, "highest_filled_level_eV": -7.77, "orbital_gap_eV": 6.73, "zero_point_energy_kJ_per_mol": 190.4, "entropy_at_298_K_J_per_mol_K": 365, "strongest_harmonic_infrared_bands_[cm⁻¹,km/mol]": [[138, 19], [546, 137], [734, 49], [754, 51], [3064, 16]], "atoms_Å": "In 0.000 0.000 0.000; C 0.707 -2.006 0.143; H 1.796 -1.992 0.094; H 0.393 -2.492 1.064; H 0.333 -2.566 -0.715; C -0.993 1.572 1.041; H -0.437 2.497 0.887; H -1.082 1.368 2.106; H -1.989 1.697 0.615; F 0.437 0.664 -1.816"}}, {"species": "iPrOH", "name": "isopropanol", "formula": "C3H8O", "smiles": "CC(C)O", "spin": "singlet"}], "run_times": ["search over shapes, conformers and spins, with the learned potential OrbMol-v2, 4 runs (2 to 20 atoms): 10 to 149 s each on 4 vCPUs (AMD EPYC).", "PBE0-D3(BJ) relaxations and vibrations, in the DFT code (20 atoms): 286 s on 8 vCPUs (AMD EPYC).", "single points in four functionals, with PBE0's charges and bond orders, in the DFT code (20 atoms): 138 s on 8 vCPUs (AMD EPYC).", "PBE0-D3(BJ) relaxations and vibrations, in the DFT code, 3 runs (2 to 12 atoms): 4 to 49 s each on 4 vCPUs (AMD EPYC).", "single points in four functionals, with PBE0's charges and bond orders, in the DFT code, 3 runs (2 to 12 atoms): 9 to 70 s each on 4 vCPUs (AMD EPYC).", "PBE0 single points without and with spin–orbit coupling, in the DFT code (20 atoms): 12 s on 8 vCPUs (AMD EPYC).", "CCSD(T) in a triple-zeta basis, and MP2 in a quadruple-zeta one, in the DFT code, 2 runs (10 to 20 atoms): 14 to 417 s each on 16 vCPUs (AMD EPYC).", "PBE0 single points without and with spin–orbit coupling, in the DFT code, 3 runs (2 to 12 atoms): 3 to 5 s each on 4 vCPUs (AMD EPYC).", "CCSD(T) in a triple-zeta basis, and MP2 in a quadruple-zeta one, in the DFT code (2 atoms): 3 s on 4 vCPUs (AMD EPYC).", "CCSD(T) in a triple-zeta basis, and MP2 in a quadruple-zeta one, in the DFT code (12 atoms): 17 s on 8 vCPUs (AMD EPYC).", "search for the saddle point, with the learned potential OrbMol-v2 (22 atoms): 754 s on 4 vCPUs (AMD EPYC)."]}